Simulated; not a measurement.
{"formula": "BaNiAu11", "space_group": "C2/m", "property": "relaxed structure and formation energy", "method": {"name": "r²SCAN", "program": "dft", "known_error": "On magnetic metals in our tests, it missed measured formation enthalpies by 0.08 eV per atom and volumes by 2% on average. Its competing phases and elements may have used any of our builds. Put on one zero, their energies agreed within 0.13 meV per atom in nine of ten, but about one magnetic run in fifty ended in another state."}, "notes": ["A learned potential took the relaxation's first steps, and DFT finished it. No distortion of lower symmetry was looked for, except any that an order of spins or orbitals brings, so the crystal may be unstable against one.", "The values with spin–orbit coupling rest on a further run, with no atom moved and the spins started along c. All the others leave it out.", "The hull is built from a list of measured and predicted phases of these elements, in the same method. Most of those were relaxed by a learned potential and then loosely by DFT, which in a few left the potential's cell as it was.", "In our tests the cohesive energies of 22 transition metals missed by 0.4 eV per atom on average, and a compound carries its elements' errors in proportion.", "The states at the Fermi level are averaged over about 0.1 eV.", "A label such as Au1 counts that element's sites, in the structure's order.", "The formation energy is relative to bcc Ba, ferromagnetic fcc Ni and fcc Au.", "Our list of phases has no other structure of this formula, so none was compared."], "caution": "Some of these results are doubtful; see the notes after them.", "structure": {"cell": {"a": 5.642, "b": 13.157, "c": 7.274, "beta": 112.89}, "sites": [["Ba", "2a", 0, 0, 0], ["Ni", "2c", 0, 0, 0.5], ["Au", "2d", 0, 0.5, 0.5], ["Au", "4e", 0.25, 0.25, 0], ["Au", "8j", 0.1202, 0.392, 0.2247], ["Au", "8j", 0.1509, 0.1704, 0.3599]], "relaxed_in": "r²SCAN", "before_relaxation": {"source": "a calculated one from the Alexandria database", "space_group": "C2/m", "cell": {"a": 5.606, "b": 13.217, "c": 7.492, "beta": 111.56}, "sites": [["Ba", "2a", 0, 0, 0], ["Ni", "2c", 0, 0, 0.5], ["Au", "2d", 0, 0.5, 0.5], ["Au", "4e", 0.25, 0.25, 0], ["Au", "8j", 0.1226, 0.3904, 0.2304], ["Au", "8j", 0.1546, 0.1719, 0.3578]]}}, "values": {"formation_energy_eV_per_atom": -0.197, "energy_above_hull_meV_per_atom": 34, "cohesive_energy_eV_per_atom": 3.61, "band_gap_eV": 0.0, "states_at_fermi_level_per_eV_per_atom": 0.32, "unenhanced_sommerfeld_coefficient_mJ_per_K2_per_mol_of_atoms": 0.75, "density_g_per_cm3": 15.77, "volume_Å3_per_atom": 19.13, "magnetic_order": "antiferromagnetic", "kind_of_order_is_decided_in_this_method": true, "net_moment_μB_per_formula_unit": 0.0, "formation_energy_with_spin_orbit_eV_per_atom": -0.195, "band_gap_with_spin_orbit_eV": 0.0, "states_at_fermi_level_with_spin_orbit_per_eV_per_atom": 0.32, "dimensions_of_bonding": 3, "is_polar": false, "nearest_neighbours_Å": {"Ni–Au": 2.7, "Au–Au": 2.75, "Ba–Au": 3.3}, "neighbours": {"Ba": "18 Au at 3.30 to 3.63 Å and 2 Ni at 3.64 Å", "Ni": "10 Au (4 at 2.70, 4 at 2.73 and 2 at 2.82 Å) and 2 Ba at 3.64 Å [icosahedron]", "Au1": "8 Au (4 at 2.75 and 4 at 2.89 Å), 2 Ni at 2.82 Å and 2 Ba at 3.63 Å [icosahedron]", "Au2": "10 Au at 2.76 to 3.07 Å and 2 Ba at 3.58 Å [icosahedron]", "Au3": "1 Ni at 2.70 Å, 9 Au at 2.75 to 3.27 Å and 2 Ba at 3.46 and 3.53 Å [distorted icosahedron]", "Au4": "1 Ni at 2.73 Å, 11 Au at 2.83 to 3.51 Å and 1 Ba at 3.30 Å"}, "lowest_mixture_of_other_formulas": [{"formula": "BaAu13", "space_group": "Fm-3c", "share_of_atoms": 0.598, "formation_energy_eV_per_atom": -0.215, "structure_is_by_analogy": true}, {"formula": "Ba2Au17", "space_group": "R-3m", "share_of_atoms": 0.325, "formation_energy_eV_per_atom": -0.313, "structure_is_from": "Alexandria"}, {"formula": "Ni", "share_of_atoms": 0.077}], "energy_above_that_mixture_meV_per_atom": 34}, "notes_on_the_results": {"notes": ["DFT often gives a metal weak moments that the real one lacks, so this one's may not be real."]}, "run_times": {"relaxation_and_ground_state": ["The learned potential PET-OMat, first guess at the structure, which DFT may not use (13 atoms): 11 s on 4 vCPUs (Intel Xeon).", "r²SCAN single point, 3 runs (13 atoms): from 26 s (160 k-points, light settings) to 41 s (45 k-points, spin-polarised) on 4 vCPUs (Intel Xeon), summing to 98 s.", "r²SCAN single point, 17 runs: from 12 s (13 atoms, 160 k-points, spin-polarised, light settings) to 1.8 min (52 atoms, 48 k-points, spin-polarised, light settings) on 16 vCPUs, summing to 12 min.", "r²SCAN relaxation, 3 runs (13 atoms, spin-polarised): from 42 s to 60 s (both of those: 192 k-points, 7 steps) on 16 vCPUs (AMD EPYC), summing to 2.6 min.", "r²SCAN single point with band energies (26 atoms, 192 k-points, bands at 145 k-points, spin-polarised): 3.3 min on 16 vCPUs (AMD EPYC).", "r²SCAN single point with density of states (26 atoms, 48 k-points, 384-point k-mesh for the density of states, spin-polarised): 92 s on 16 vCPUs (AMD EPYC).", "r²SCAN+SOC single point with density of states (26 atoms, 48 k-points, 384-point k-mesh for the density of states): 5.0 min on 16 vCPUs (AMD EPYC).", "Together these used 6.7 vCPU-hours."]}}